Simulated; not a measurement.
{"material": "amorphous SiO₂/largely crystalline HfO₂ with an oxide layer of Y", "family": "dipole layers between amorphous silica and largely crystalline hafnia", "design": {"dopant": "Y", "codopant": null, "share": 50}, "added_cations_1e14_per_cm2": {"Y": 7.26}, "method": "Learned potentials made this structure. NEP89 quenched the two films, and PET-MAD relaxed them, and then, with every mass set to 25 u, melted the middle of the stack at 5000 K, held it at 3200 K for 4.5 ps, cooled it to 1400 K in 9 ps and then to 100 K, and relaxed it. r²SCAN at 500 eV (PAW, Γ point, dipole correction) then relaxed it for up to 12 steps, towards 0.12 eV/Å. Atoms tagged 0 stayed where the potentials put them, and those tagged 2 moved as one body. The undoped stacks' and crystalline oxides' values were calculated beforehand in the DFT code, with the same PAW files. A threshold shift is the vacuum step of a blank, which is the same stack with a layer of HfO₂, less this stack's.", "check_against_measurements": "This method missed its check: for six elements, differences between mean shifts were 0.32 V off, where 0.25 was allowed and predicting no change gives 0.44. That supports a large change's direction, and not its size. The other quantities are unchecked. Measured with Y alone, in other stacks: −0.14 V for 0.1 nm of its oxide, and −0.22 V for 0.7 nm (Zheng et al., IEEE Transactions on Electron Devices, 2022).", "limits": "There is no silicon channel, gate metal or fixed charge, and the layer was put at the interface by hand. The potentials have no explicit long-range electrostatics. PET-MAD's energies favour large dipoles more than r²SCAN's do, so it probably exaggerates differences between layers. The slab's free faces can set its gap. The melt's height is fixed by an assumed volume for each oxide, which the added thickness mostly repeats.", "note": "This is one small glass. Its step scatters from glass to glass by 0.6 to 1.2 V, depending on the layer, so only the mean of many is a prediction. A state's shares are as the DFT code divides it among the atoms, and another division would give other shares.", "zero_of_the_shifts": "The blank only adds HfO₂ to HfO₂, which should shift nothing, yet its vacuum step lies 0.26 ± 0.05 V from that of the stack with no layer, for an unknown cause. So the zero of these shifts is unsure by about that much, and those from the blank were mostly more negative than the measured ones.", "threshold_shift_of_all_cells_V": {"mean": -0.468, "standard_error": 0.07, "cells": 128, "mean_from_the_stack_with_no_layer": -0.203}, "r2SCAN": {"vacuum_step_hafnia_less_silica_eV": -1.108, "slab_gap_eV": 4.221, "highest_filled_state_shares": {"O": 0.94, "Si": 0.04, "Hf": 0.0, "Y": 0.02}, "lowest_empty_state_shares": {"O": 0.4, "Si": 0.0, "Hf": 0.6, "Y": 0.0}, "threshold_shift_V": -0.159, "largest_force_left_eV_per_angstrom": 0.088, "dopants": {"Y": {"effective_coordination_number": 5.52, "oxygen_bond_angstrom": 2.28, "share_of_its_oxygens_on_Si": 0.67, "share_of_its_oxygens_on_Hf": 0.55}}, "Si_O_Si_bridges": 37, "oxygens_on_one_Si": 22, "O_O_bonds": 0}, "structure_from_the_learned_potentials": {"cell_angstrom": [10.5, 10.5, 29.0], "elements": "O O Si O O O O O O Si Si O Si Si Si O O O Si O O O Si O O O Si Si O O Si O O O Si O Si O O Si O O O O O Si O Si O Si Si O O Si Si Si O O O O O Si O O O O Si Si O O O O Hf O O Hf Hf O O Hf O O O Hf O O O O O O O O O Hf O O O Hf Hf O O Hf O Hf O O Hf O Hf O Hf O O O Hf O Hf Hf O O O O O Hf Hf O Hf Hf Hf Hf O O O O O O Hf O O O O Hf O O O O O O O Y Y O O Y Y O O Y Y O O O Y Y", "tags": "01111011100000101111101111100001011011100010001001100011011011101101010121122121111122211211222211222111122221212111122222112112111111221122222211111111111111111111", "positions_angstrom": [[4.499, 5.243, 7.983], [2.04, 2.838, 9.697], [8.214, 3.184, 13.433], [3.986, 8.711, 14.365], [3.411, 8.067, 11.86], [5.368, 9.921, 7.813], [8.359, 1.93, 14.523], [7.774, 7.251, 10.917], [9.445, 5.641, 10.891], [0.792, 3.009, 8.634], [7.914, 2.068, 6.36], [8.447, 5.785, 8.493], [2.76, 0.124, 5.619], [0.438, 2.083, 5.849], [7.98, 5.862, 10.033], [2.792, 8.955, 5.206], [0.482, 2.89, 12.307], [8.461, 2.612, 11.879], [9.922, 2.369, 11.212], [9.595, 6.996, 16.408], [0.491, 0.888, 14.871], [0.823, 3.657, 5.464], [4.347, 8.358, 10.598], [5.979, 1.039, 9.829], [9.106, 9.843, 13.067], [8.041, 10.252, 10.656], [2.817, 8.244, 13.328], [3.788, 9.513, 8.007], [1.086, 4.467, 7.915], [6.609, 2.054, 5.354], [2.963, 7.455, 6.037], [4.699, 6.916, 9.964], [4.731, 3.863, 5.729], [6.669, 3.736, 13.62], [4.984, 5.369, 9.554], [4.02, 1.155, 5.201], [2.86, 3.575, 10.947], [1.686, 9.415, 13.328], [5.664, 9.175, 11.038], [8.201, 5.135, 7.036], [9.337, 1.757, 5.606], [6.716, 5.608, 6.467], [10.033, 8.536, 10.964], [8.079, 3.522, 7.064], [2.84, 0.066, 7.238], [6.01, 0.874, 8.229], [6.559, 5.088, 9.959], [5.057, 2.26, 5.887], [9.622, 5.495, 6.266], [9.388, 9.939, 11.467], [6.494, 0.059, 11.028], [3.342, 8.028, 7.514], [1.396, 0.926, 5.159], [5.08, 5.308, 6.454], [1.636, 1.373, 15.882], [10.207, 5.454, 16.508], [7.493, 1.018, 7.55], [2.947, 1.772, 14.888], [8.991, 4.374, 16.421], [1.676, 6.366, 6.053], [4.247, 4.186, 10.342], [5.381, 8.269, 15.112], [9.999, 2.866, 9.659], [4.261, 6.503, 5.656], [3.54, 9.377, 9.607], [5.863, 0.877, 14.921], [0.707, 5.04, 6.403], [9.307, 7.183, 11.572], [0.707, 1.94, 7.431], [3.323, 2.365, 12.025], [5.08, 1.998, 7.5], [6.4, 0.748, 12.484], [8.999, 4.623, 22.302], [5.646, 10.082, 20.189], [6.889, 4.953, 17.96], [3.748, 2.037, 23.408], [7.248, 2.038, 23.41], [9.15, 4.417, 13.77], [5.496, 5.986, 23.782], [2.155, 8.994, 18.15], [3.986, 10.163, 18.377], [5.509, 7.295, 19.91], [6.959, 2.084, 17.823], [8.809, 8.62, 17.684], [0.244, 8.76, 22.026], [9.0, 3.181, 23.832], [3.747, 8.759, 22.023], [3.474, 4.98, 17.972], [7.351, 9.973, 18.231], [3.751, 6.038, 21.824], [7.108, 7.487, 17.898], [1.987, 4.815, 20.136], [7.242, 8.758, 22.024], [8.992, 9.872, 22.309], [7.245, 6.039, 21.824], [8.993, 0.738, 23.782], [3.7, 2.377, 18.078], [0.155, 6.138, 19.774], [5.495, 9.876, 22.312], [7.252, 3.509, 22.016], [1.996, 3.179, 23.825], [0.169, 0.598, 19.722], [5.515, 2.09, 19.871], [5.525, 3.506, 18.294], [8.954, 4.964, 20.194], [0.248, 6.04, 21.822], [5.5, 4.626, 22.301], [5.496, 0.741, 23.788], [0.244, 7.282, 23.412], [2.057, 10.084, 20.113], [3.746, 7.284, 23.412], [3.812, 7.612, 18.01], [8.991, 8.427, 23.836], [5.379, 4.807, 20.049], [7.546, 10.428, 14.321], [8.942, 10.211, 20.295], [7.267, 6.119, 19.545], [0.246, 2.036, 23.406], [1.995, 5.984, 23.778], [3.75, 3.508, 22.014], [1.996, 0.737, 23.779], [0.243, 0.789, 21.823], [9.166, 7.365, 19.314], [7.309, 0.944, 19.61], [7.242, 7.283, 23.413], [0.462, 5.124, 17.983], [1.993, 3.585, 18.412], [1.995, 9.871, 22.307], [5.598, 8.774, 18.529], [3.709, 6.244, 19.625], [1.803, 7.357, 19.484], [9.325, 1.819, 18.894], [1.791, 2.071, 19.701], [0.114, 9.627, 18.259], [3.753, 0.789, 21.825], [1.995, 8.426, 23.835], [3.72, 1.068, 19.786], [1.004, 2.544, 16.86], [7.243, 0.789, 21.826], [0.248, 3.509, 22.012], [5.493, 8.43, 23.841], [1.999, 4.623, 22.301], [8.996, 5.986, 23.78], [5.498, 3.183, 23.827], [5.368, 9.193, 16.45], [10.39, 0.731, 11.242], [9.869, 7.082, 13.081], [2.142, 4.777, 11.702], [5.356, 3.568, 16.184], [0.042, 8.604, 14.725], [6.786, 5.043, 15.697], [6.668, 8.614, 14.223], [2.153, 6.903, 13.93], [1.63, 1.125, 12.945], [2.937, 6.446, 16.082], [5.21, 6.669, 15.436], [0.965, 5.247, 15.493], [0.632, 5.139, 13.181], [4.472, 0.842, 16.502], [8.802, 9.669, 15.828], [2.261, 0.21, 16.794], [1.613, 8.093, 16.427], [9.017, 2.235, 16.759], [5.063, 2.302, 13.529]]}, "structure_after_r2SCAN": {"cell_angstrom": [10.5, 10.5, 29.0], "elements": "O O Si O O O O O O Si Si O Si Si Si O O O Si O O O Si O O O Si Si O O Si O O O Si O Si O O Si O O O O O Si O Si O Si Si O O Si Si Si O O O O O Si O O O O Si Si O O O O Hf O O Hf Hf O O Hf O O O Hf O O O O O O O O O Hf O O O Hf Hf O O Hf O Hf O O Hf O Hf O Hf O O O Hf O Hf Hf O O O O O Hf Hf O Hf Hf Hf Hf O O O O O O Hf O O O O Hf O O O O O O O Y Y O O Y Y O O Y Y O O O Y Y", "tags": "01111011100000101111101111100001011011100010001001100011011011101101010121122121111122211211222211222111122221212111122222112112111111221122222211111111111111111111", "positions_angstrom": [[4.499, 5.243, 7.983], [2.019, 2.763, 9.677], [7.94, 3.167, 13.228], [3.626, 8.809, 14.056], [3.177, 7.898, 11.659], [5.368, 9.921, 7.813], [7.978, 1.905, 14.323], [7.588, 7.204, 10.847], [9.344, 5.665, 10.881], [0.792, 3.009, 8.634], [7.914, 2.068, 6.36], [8.447, 5.785, 8.493], [2.76, 0.124, 5.619], [0.438, 2.083, 5.849], [7.893, 5.819, 9.998], [2.792, 8.955, 5.206], [0.306, 2.819, 12.19], [8.244, 2.585, 11.685], [9.732, 2.34, 11.095], [9.132, 6.893, 16.173], [0.077, 0.631, 14.477], [0.823, 3.657, 5.464], [4.245, 8.307, 10.551], [5.794, 1.074, 9.807], [8.724, 9.784, 12.888], [7.79, 10.234, 10.492], [2.484, 8.155, 13.07], [3.788, 9.513, 8.007], [1.086, 4.467, 7.915], [6.609, 2.054, 5.354], [2.963, 7.455, 6.037], [4.74, 6.91, 9.921], [4.731, 3.863, 5.729], [6.431, 3.8, 13.419], [4.948, 5.343, 9.55], [4.02, 1.155, 5.201], [2.776, 3.569, 10.92], [1.334, 9.292, 13.0], [5.478, 9.182, 11.106], [8.201, 5.135, 7.036], [9.337, 1.757, 5.606], [6.716, 5.608, 6.467], [9.811, 8.535, 10.843], [8.079, 3.522, 7.064], [2.84, 0.066, 7.238], [6.01, 0.874, 8.229], [6.518, 4.984, 9.908], [5.057, 2.26, 5.887], [9.622, 5.495, 6.266], [9.12, 9.924, 11.324], [6.281, 0.08, 10.993], [3.342, 8.028, 7.514], [1.396, 0.926, 5.159], [5.08, 5.308, 6.454], [1.06, 1.175, 15.615], [9.731, 5.352, 16.192], [7.493, 1.018, 7.55], [2.438, 1.6, 14.744], [8.466, 4.33, 16.11], [1.676, 6.366, 6.053], [4.168, 4.206, 10.359], [4.947, 8.166, 14.8], [9.942, 2.898, 9.579], [4.261, 6.503, 5.656], [3.478, 9.377, 9.582], [5.474, 0.762, 14.86], [0.707, 5.04, 6.403], [9.103, 7.217, 11.516], [0.707, 1.94, 7.431], [3.177, 2.398, 12.041], [5.08, 1.998, 7.5], [6.194, 0.79, 12.429], [8.415, 4.344, 21.965], [5.06, 9.827, 19.876], [6.313, 4.727, 17.664], [3.164, 1.757, 23.071], [6.664, 1.758, 23.073], [8.934, 4.354, 13.522], [4.913, 5.706, 23.446], [1.604, 8.707, 17.9], [3.398, 9.875, 18.081], [4.981, 7.01, 19.625], [6.414, 1.931, 17.526], [8.256, 8.442, 17.415], [-0.34, 8.48, 21.689], [8.416, 2.901, 23.495], [3.163, 8.479, 21.686], [2.945, 4.706, 17.648], [6.744, 9.756, 17.924], [3.168, 5.758, 21.487], [6.573, 7.244, 17.572], [1.425, 4.533, 19.802], [6.658, 8.478, 21.688], [8.408, 9.592, 21.972], [6.662, 5.759, 21.487], [8.409, 0.458, 23.445], [3.142, 2.111, 17.686], [-0.415, 5.894, 19.452], [4.911, 9.596, 21.975], [6.668, 3.229, 21.679], [1.413, 2.899, 23.488], [-0.408, 0.328, 19.404], [4.914, 1.836, 19.512], [4.933, 3.277, 17.93], [8.391, 4.688, 19.854], [-0.336, 5.76, 21.486], [4.916, 4.346, 21.964], [4.912, 0.461, 23.452], [-0.34, 7.003, 23.075], [1.482, 9.837, 19.809], [3.162, 7.004, 23.075], [3.284, 7.33, 17.752], [8.408, 8.147, 23.5], [4.767, 4.508, 19.714], [7.149, 10.377, 14.145], [8.358, 9.929, 19.949], [6.745, 5.883, 19.233], [-0.338, 1.756, 23.069], [1.411, 5.704, 23.442], [3.166, 3.228, 21.677], [1.412, 0.457, 23.442], [-0.34, 0.509, 21.486], [8.579, 7.113, 19.042], [6.728, 0.713, 19.285], [6.658, 7.003, 23.076], [-0.075, 4.91, 17.67], [1.437, 3.348, 18.067], [1.411, 9.591, 21.97], [5.046, 8.503, 18.259], [3.173, 5.949, 19.326], [1.248, 7.085, 19.205], [8.744, 1.566, 18.622], [1.222, 1.808, 19.325], [-0.427, 9.308, 18.008], [3.169, 0.509, 21.488], [1.411, 8.147, 23.498], [3.133, 0.824, 19.45], [0.37, 2.349, 16.536], [6.659, 0.509, 21.489], [-0.336, 3.229, 21.675], [4.909, 8.15, 23.504], [1.415, 4.343, 21.964], [8.412, 5.706, 23.444], [4.914, 2.903, 23.49], [4.835, 8.935, 16.216], [10.139, 0.694, 11.098], [9.601, 7.118, 13.03], [1.959, 4.767, 11.555], [4.851, 3.533, 15.73], [-0.299, 8.706, 14.554], [6.341, 5.068, 15.455], [6.309, 8.536, 14.05], [1.923, 6.788, 13.696], [1.453, 1.031, 12.705], [2.51, 6.224, 15.806], [4.707, 6.568, 15.033], [0.534, 5.144, 15.239], [0.356, 5.117, 12.928], [3.825, 0.43, 16.169], [8.383, 9.642, 15.667], [1.574, -0.012, 16.567], [1.193, 7.889, 16.132], [8.419, 2.203, 16.549], [4.8, 2.424, 13.652]]}, "run_times": ["melt and quench of 2 cells with the learned potential PET-MAD, 64 runs (164 atoms): 2,638 to 8,267 s each on 4 vCPUs (AMD EPYC, Intel Xeon).", "r²SCAN relaxation, 128 runs (164 atoms): 107 to 719 s each on 16 vCPUs (AMD EPYC, Intel Xeon).", "HSE06 single point, 4 runs (164 atoms): 399 to 619 s each on 16 vCPUs (AMD EPYC, Intel Xeon)."]}